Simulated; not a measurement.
{"formula": "LiMgInF6", "space_group": "P4_2nm", "property": "orbital make-up of the electronic states", "method": {"name": "r²SCAN, with Löwdin's projections of the states", "program": "our DFT code", "known_error": "In our tests on 61 crystals, our DFT code and VASP agreed within 0.05 eV on a centre and 1 point on a share nine times in ten, but another choice of orbitals often changes a share by 10 to 60% of itself, and typically moves a centre by 0.1 eV, or by 0.3 for an early metal's d and 0.7 for a metal's p."}, "notes": ["Our DFT code projects the states on free atoms' orbitals, made orthogonal by Löwdin's method, and our own script averages over energy, so counts and shares are approximate.", "A shell's centre is the mean energy of the middle 80% of its filled states, over all its element's atoms, and its marks are the means around their 10% and 90% points. Its count includes its share of the bonds, so a formally empty shell has one too.", "What a shell has below the lowest energy that is counted, as in the 2s bands of N, O and F, is left out, so its count can be short.", "Energies are from the valence-band top, and states are counted down to −12 eV, or −17 for In 5s. A shell may have gaps between its marks, so its centre is a mean and needn't be a level. Weight in a distant band can pull a mark far out, and the centre too.", "The shares of the highest filled and the lowest empty state are means over any states that are degenerate with them. Those within 0.3 eV can differ, since a flatter band nearby can outweigh that state.", "These states are calculated without spin–orbit coupling, which would split In 5p.", "The remaining notes are on the crystal's structure and ground state.", "The gap of a halide in r²SCAN is typically 25 to 35% too narrow, by our tests."], "caution": "Some of these results are doubtful; see the notes after them.", "values": {"filled_shells": {"In 5s": {"electrons_per_atom": 0.4, "centre_eV": -4.04, "lower_mark_eV": -4.2, "upper_mark_eV": -3.1}, "In 5p": {"electrons_per_atom": 0.5, "centre_eV": -2.42, "lower_mark_eV": -3.1, "upper_mark_eV": -1.4}, "F 2p": {"electrons_per_atom": 5.7, "centre_eV": -1.35, "lower_mark_eV": -3.1, "upper_mark_eV": -0.4}}, "shares_within_0.3_eV_of_the_valence_band_top_percent": {"F 2p": 98, "the rest": 2}, "shares_within_0.3_eV_of_the_conduction_band_bottom_percent": {"In 5s": 41, "F 2p": 12, "In 5p": 1, "the rest": 46}, "shares_of_the_highest_filled_state_percent": {"F 2p": 100}, "shares_of_the_lowest_empty_state_percent": {"In 5s": 39, "F 2p": 10, "the rest": 51}}, "structure": {"cell": {"a": 4.741, "c": 9.365}, "sites": [["Li", "2a", 0, 0, 0], ["Mg", "2a", 0, 0, 0.3309], ["In", "2a", 0, 0, 0.6661], ["F", "4c", 0.1906, 0.1906, 0.1693], ["F", "4c", 0.1963, 0.1963, 0.4927], ["F", "4c", 0.2041, 0.2041, 0.8331]], "relaxed_in": "r²SCAN", "starting_structure": "a calculated one from the Alexandria database"}, "ground_state": {"method": "r²SCAN", "program": "our DFT code", "energy_above_hull_meV_per_atom": 11, "magnetic_order": "none"}, "notes_on_the_results": {"notes": ["The rest of the states lies in shells that aren't named, such as most elements' outer s, or in no orbital, as between the atoms. At the conduction-band bottom it is so large that the named shells are a poor description. Most metals' empty p shells aren't projected on, so their neighbours' counts and shares take in part of that weight.", "The remaining notes are on the crystal's structure and ground state.", "The crystal lies 11 meV per atom above another structure of this formula, one from our own calculations in space group P312."]}, "run_times": {"this_property": ["Our DFT code, r²SCAN single point with density of states (18 atoms, 108 k-points, 864-point k-mesh for the density of states): 19 s on 16 vCPUs (AMD EPYC)."]}}